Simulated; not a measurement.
{"formula": "LaWMoSi2C", "space_group": "Pmmm", "property": "Bader charges", "method": {"name": "r²SCAN, with Bader's analysis of the density", "program": "our DFT code", "known_error": "In our tests on over 100 crystals, our DFT code's and VASP's mean charges of an element differed by 0.01 e in the median, and by about 0.3 e at most, in perchlorates, where our DFT code's match a calculation with all the electrons."}, "notes": ["A Bader charge is not an oxidation state: in a salt it's usually smaller, and in an alloy it also counts how the atoms share the space.", "Our own script averages the atoms' charges, and gives any maximum of the density on a bond between two like atoms of a non-metal or metalloid to those atoms.", "Electrons between the atoms, as in an electride, count as an atom's unless the density has a maximum there.", "The values leave out spin–orbit coupling."], "structure": {"cell": {"a": 4.225, "b": 4.24, "c": 5.487}, "sites": [["La", "1a", 0, 0, 0], ["W", "1d", 0.5, 0, 0.5], ["Mo", "1g", 0, 0.5, 0.5], ["Si", "2t", 0.5, 0.5, 0.2244], ["C", "1c", 0, 0, 0.5]], "relaxed_in": "r²SCAN", "starting_structure": "a calculated one from the Open Quantum Materials Database"}, "values": {"mean_charges_e": {"La": 1.55, "W": 0.67, "Mo": 0.65, "Si": -0.66, "C": -1.55}, "mean_basin_volumes_Å3": {"La": 20.1, "W": 15.8, "Mo": 14.9, "Si": 18.2, "C": 11.0}}, "ground_state": {"method": "r²SCAN", "program": "our DFT code", "energy_above_hull_meV_per_atom": 8, "magnetic_order": "none"}, "run_times": {"this_property": ["Our DFT code, r²SCAN single point with Bader charges (6 atoms, 882 k-points): 22 s on 4 vCPUs (AMD EPYC)."]}}